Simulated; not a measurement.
{"formula": "W3Ir5", "space_group": "Cmmm", "property": "orbital make-up of the electronic states", "method": {"name": "r²SCAN, with Löwdin's projections of the states", "program": "our DFT code", "known_error": "In our tests on 61 crystals, our DFT code and VASP agreed within 0.05 eV on a centre and 1 point on a share nine times in ten, but another choice of orbitals often changes a share by 10 to 60% of itself, and typically moves a centre by 0.1 eV, or by 0.3 for an early metal's d and 0.7 for a metal's p."}, "notes": ["Our DFT code projects the states on free atoms' orbitals, made orthogonal by Löwdin's method, and our own script averages over energy, so counts and shares are approximate.", "A shell's centre is the mean energy of the middle 80% of its filled states, over all its element's atoms, and its marks are the means around their 10% and 90% points. Its count includes its share of the bonds, so a formally empty shell has one too.", "Energies are from the Fermi level, and states are counted down to −12 eV, or −17 for W 5d. A shell may have gaps between its marks, so its centre is a mean and needn't be a level. Weight in a distant band can pull a mark far out, and the centre too.", "Densities of states are of both spins, and are converged to about 5%, except beside narrow peaks and in dips. Those at the Fermi level are averaged over about 0.1 eV, so beside a steep edge they take in its tail.", "The rest of the states lies in shells that aren't named, such as most elements' outer s, or in no orbital, as between the atoms. Most metals' empty p shells aren't projected on, so their neighbours' counts and shares take in part of that weight.", "These states are calculated without spin–orbit coupling, which would split Ir 5d and W 5d."], "structure": {"cell": {"a": 7.768, "b": 7.794, "c": 3.886}, "sites": [["W", "2a", 0, 0, 0], ["W", "4h", 0.2514, 0, 0.5], ["Ir", "2b", 0.5, 0, 0], ["Ir", "4e", 0.25, 0.25, 0], ["Ir", "4j", 0, 0.247, 0.5]], "relaxed_in": "r²SCAN", "starting_structure": "a calculated one from the Alexandria database"}, "values": {"filled_shells": {"W 5d": {"electrons_per_atom": 4.9, "centre_eV": -3.65, "lower_mark_eV": -6.8, "upper_mark_eV": -0.9}, "Ir 5d": {"electrons_per_atom": 7.8, "centre_eV": -3.98, "lower_mark_eV": -6.7, "upper_mark_eV": -1.3}}, "states_at_the_fermi_level_per_eV_per_atom": 0.57, "mean_states_per_eV_per_atom_in_ranges_from_the_fermi_level": {"−1.5 to 0 eV": 0.69, "−0.3 to 0 eV": 0.49, "0 to 0.3 eV": 0.65, "0 to 1.5 eV": 0.85}, "shares_at_the_fermi_level_percent": {"Ir 5d": 49, "W 5d": 44, "the rest": 7}, "states_at_the_fermi_level_per_eV_per_atom_of_its_element": {"W 5d": 0.67, "Ir 5d": 0.45}}, "ground_state": {"method": "r²SCAN", "program": "our DFT code", "energy_above_hull_meV_per_atom": 88, "magnetic_order": "none"}, "notes_on_the_results": {"notes": ["Within 1.5 eV of the Fermi level the density of states, per eV and atom and averaged over about 0.1 eV, is highest (1.00) at −1.15 eV. Within 1.5 eV of the Fermi level it is lowest (0.40) at −0.35 eV."]}, "run_times": {"this_property": ["Our DFT code, r²SCAN single point with density of states (8 atoms, 441 k-points, 2,448-point k-mesh for the density of states): 14 s on 16 vCPUs (AMD EPYC)."]}}